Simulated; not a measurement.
{"material": "amorphous Hf₀.₆Y₀.₄O₁.₈ on InP", "family": "amorphous insulators on silicon, germanium and other cubic channels", "design": {"channel": "InP", "host": "Hf", "guest": "Y", "share": 0.4, "nitrogen": 0}, "what": "one periodic stack of amorphous Hf₀.₆Y₀.₄O₁.₈ and InP(001), with two interfaces", "formula": "Hf30In48Y20O102P40", "method": "A stack is periodic, with two abrupt interfaces on InP(001), and has no native oxide, interlayer, hydrogen or fixed charge. Both of the channel's faces end in In. The insulator has just enough extra anions to take the electrons of the faces' cut bonds. The insulator was melted and quenched between the faces by the learned potential PET-MAD, with every mass set to 25 u, under restraints that keep the channel whole, its back bonds free of anions, the anions apart and the film unpolarised. Then r²SCAN relaxed it for up to about eight steps at one k-point, with the channel's inner planes held, and lined up the two sides by the potentials at their atoms. The insulator's edges are medians over 6 cells of the glass alone, which PET-MAD quenched and r²SCAN relaxed. They are from PBE0 with 1/ε∞ of exact exchange, in one snapshot of PET-MAD's zero-point and 300 K vibrations. The channel's edges are HSE06's at r²SCAN's lattice, with the valence edge raised as spin–orbit coupling raises r²SCAN's. The code is our DFT code, but for the channel's lattice and spin–orbit shift and the glass's ε∞, which are VASP's.", "check_against_measurements": {"summary": "This method failed its check, against internal photoemission from one group on 12 channels and photoemission from seven groups on silicon. Between channels, a change in the insulator's conduction edge over the channel's valence edge was 0.68 eV off (root mean square), where 0.5 was allowed and predicting no change gives 0.70. A change of insulator was 0.69 eV off for electrons, against 0.64, and 0.87 for holes, against 0.92. Without silica, both were about twice as far off as predicting no change. Against internal photoemission, the conduction edges of insulators other than silica lay 0.5 eV too low on silicon, on average, and 0.5 eV too high on germanium. Barriers for holes were 0.7 eV too high on average, and Al₂O₃'s and HfO₂'s on silicon 0.9 to 2.3 eV too high. Nine of the alloy channels weren't compared, SiGe among them. The channel's gap, which the barrier for electrons subtracts, is unchecked, as are the density, the permittivity and the bonds.", "properties": {}}, "caveats": ["The potential feels no long-range field, and it sets where the ions near the interface end up, and so the interface's dipole. Melting eight pairs again in r²SCAN moved their mean barriers by up to 0.7 eV, and the standard errors leave that out.", "A stack has a gap if r²SCAN gives it over 0.3 eV at its one k-point. The others are averaged in, and the mean is unsound if they are the majority.", "By our own rule, a cell is partly crystallised if its cations' strongest Bragg peak is over half a perfect crystal's. Glassy ones have 0.15 to 0.4 of it, and some lie between.", "The hybrid's gaps of these glasses can miss those of real films by about 2 eV either way. Silica's is 9.9 eV against a measured 8.9 (Afanas'ev and Stesmans, 2000)."], "this_stack": {"electron_barrier_ev": 2.709, "hole_barrier_ev": 2.185, "r2scan_gap_at_one_k_point_ev": 1.732}, "mean_of_all_stacks": {"electron_barrier_ev": 2.725, "hole_barrier_ev": 2.173, "percent_with_a_gap": 100.0}, "partly_crystallised": false, "strongest_bragg_peak_of_the_cations": 0.265, "mean_atom_of_the_channel_faces": {"bonds_to_insulator_anions": 2.312, "bonds_to_insulator_cations": 0.062, "bonds_along_the_face": 0.0, "share_with_under_four_bonds": 0.0}, "largest_force_left_ev_angstrom": 0.036, "quench_ps": 13.8, "structure_from_learned_potential": {"lattice_angstrom": [[11.81, 0.0, 0.0], [0.0, 11.81, 0.0], [0.0, 0.0, 32.612]], "sites_fractional": [["In", 0.0098, 0.9831, 0.4585], ["In", 0.2865, 0.2788, 0.452], ["In", 0.9913, 0.4998, 0.4463], ["In", 0.2799, 0.766, 0.4533], ["In", 0.5094, 0.0026, 0.456], ["In", 0.7749, 0.2401, 0.453], ["In", 0.5029, 0.4887, 0.448], ["In", 0.748, 0.752, 0.4665], ["P", 0.1373, 0.3823, 0.409], ["P", 0.3826, 0.1276, 0.4084], ["P", 0.1307, 0.8674, 0.4089], ["P", 0.3788, 0.6247, 0.4056], ["P", 0.6405, 0.371, 0.4074], ["P", 0.8969, 0.116, 0.4086], ["P", 0.6284, 0.8691, 0.4126], ["P", 0.8697, 0.6396, 0.4089], ["In", 0.0064, 0.2527, 0.3628], ["In", 0.2516, 0.0022, 0.3639], ["In", 0.0008, 0.7521, 0.3624], ["In", 0.2531, 0.5065, 0.3605], ["In", 0.5063, 0.2539, 0.3626], ["In", 0.7528, 0.9994, 0.365], ["In", 0.5043, 0.7531, 0.3625], ["In", 0.7539, 0.5053, 0.3628], ["P", 0.125, 0.125, 0.3169], ["P", 0.375, 0.375, 0.3169], ["P", 0.125, 0.625, 0.3169], ["P", 0.375, 0.875, 0.3169], ["P", 0.625, 0.125, 0.3169], ["P", 0.875, 0.375, 0.3169], ["P", 0.625, 0.625, 0.3169], ["P", 0.875, 0.875, 0.3169], ["In", 0.0, 0.0, 0.2716], ["In", 0.25, 0.25, 0.2716], ["In", 0.0, 0.5, 0.2716], ["In", 0.25, 0.75, 0.2716], ["In", 0.5, 0.0, 0.2716], ["In", 0.75, 0.25, 0.2716], ["In", 0.5, 0.5, 0.2716], ["In", 0.75, 0.75, 0.2716], ["P", 0.125, 0.375, 0.2263], ["P", 0.375, 0.125, 0.2263], ["P", 0.125, 0.875, 0.2263], ["P", 0.375, 0.625, 0.2263], ["P", 0.625, 0.375, 0.2263], ["P", 0.875, 0.125, 0.2263], ["P", 0.625, 0.875, 0.2263], ["P", 0.875, 0.625, 0.2263], ["In", 0.0, 0.25, 0.1811], ["In", 0.25, 0.0, 0.1811], ["In", 0.0, 0.75, 0.1811], ["In", 0.25, 0.5, 0.1811], ["In", 0.5, 0.25, 0.1811], ["In", 0.75, 0.0, 0.1811], ["In", 0.5, 0.75, 0.1811], ["In", 0.75, 0.5, 0.1811], ["P", 0.125, 0.125, 0.1358], ["P", 0.375, 0.375, 0.1358], ["P", 0.125, 0.625, 0.1358], ["P", 0.375, 0.875, 0.1358], ["P", 0.625, 0.125, 0.1358], ["P", 0.875, 0.375, 0.1358], ["P", 0.625, 0.625, 0.1358], ["P", 0.875, 0.875, 0.1358], ["In", 0.9986, 0.0039, 0.0904], ["In", 0.2474, 0.2537, 0.0873], ["In", 0.0034, 0.4977, 0.0896], ["In", 0.252, 0.7512, 0.0895], ["In", 0.496, 0.0022, 0.0882], ["In", 0.7517, 0.2501, 0.0927], ["In", 0.495, 0.5035, 0.0905], ["In", 0.755, 0.7472, 0.0903], ["P", 0.1206, 0.3792, 0.0395], ["P", 0.3776, 0.1326, 0.0389], ["P", 0.129, 0.8868, 0.0444], ["P", 0.3756, 0.6279, 0.0423], ["P", 0.6251, 0.3728, 0.0501], ["P", 0.8841, 0.1426, 0.0455], ["P", 0.6351, 0.8782, 0.0448], ["P", 0.8806, 0.6233, 0.0426], ["In", 0.9786, 0.2709, 0.9893], ["In", 0.2279, 0.0335, 0.9953], ["In", 0.022, 0.7428, 0.0024], ["In", 0.2434, 0.506, 0.9923], ["In", 0.5324, 0.2454, 0.9975], ["In", 0.7508, 0.0236, 0.0051], ["In", 0.5374, 0.7304, 0.0021], ["In", 0.7489, 0.4881, 0.0031], ["Hf", 0.8486, 0.4738, 0.5264], ["Hf", 0.8668, 0.2548, 0.6746], ["Y", 0.8139, 0.9886, 0.6355], ["Hf", 0.0477, 0.6968, 0.7965], ["O", 0.7099, 0.6614, 0.642], ["Y", 0.5338, 0.2246, 0.5197], ["O", 0.8869, 0.9301, 0.5703], ["Y", 0.8314, 0.5225, 0.6465], ["Hf", 0.3151, 0.1854, 0.6046], ["Hf", 0.7857, 0.9715, 0.5258], ["Y", 0.8027, 0.8793, 0.8227], ["O", 0.6988, 0.7663, 0.8704], ["O", 0.2698, 0.9691, 0.5738], ["O", 0.2176, 0.9297, 0.943], ["O", 0.4409, 0.4253, 0.8726], ["O", 0.8687, 0.8914, 0.4794], ["O", 0.2724, 0.0934, 0.7368], ["O", 0.6098, 0.4283, 0.7555], ["Hf", 0.9939, 0.2112, 0.7593], ["Y", 0.0742, 0.9282, 0.5746], ["O", 0.1456, 0.7517, 0.5781], ["O", 0.7159, 0.3384, 0.5373], ["O", 0.4681, 0.4988, 0.6701], ["Y", 0.0493, 0.494, 0.7109], ["O", 0.6161, 0.9796, 0.6746], ["O", 0.6362, 0.1409, 0.4742], ["Y", 0.5313, 0.9544, 0.5769], ["Hf", 0.2899, 0.4901, 0.8895], ["O", 0.5338, 0.2445, 0.825], ["O", 0.8048, 0.0999, 0.6969], ["Hf", 0.8294, 0.3532, 0.9014], ["Hf", 0.3412, 0.7069, 0.8309], ["Y", 0.4202, 0.0113, 0.6775], ["O", 0.3164, 0.6043, 0.5856], ["Hf", 0.7854, 0.612, 0.8623], ["O", 0.0859, 0.6876, 0.7311], ["O", 0.3545, 0.1961, 0.5455], ["Y", 0.7191, 0.6949, 0.5711], ["O", 0.8453, 0.008, 0.9511], ["Hf", 0.6815, 0.0169, 0.7301], ["O", 0.1797, 0.4344, 0.5575], ["O", 0.8699, 0.1943, 0.8763], ["O", 0.3307, 0.3412, 0.7775], ["Hf", 0.2156, 0.7779, 0.7039], ["O", 0.2353, 0.894, 0.6561], ["O", 0.4861, 0.7784, 0.9436], ["Hf", 0.9858, 0.1139, 0.8423], ["Hf", 0.8126, 0.216, 0.5598], ["O", 0.1193, 0.099, 0.8835], ["O", 0.4537, 0.0909, 0.6172], ["O", 0.4294, 0.3507, 0.4817], ["O", 0.9659, 0.6431, 0.6668], ["O", 0.9636, 0.392, 0.6639], ["O", 0.8705, 0.3868, 0.4714], ["O", 0.3579, 0.5648, 0.9442], ["Hf", 0.1738, 0.3923, 0.8024], ["O", 0.2181, 0.4009, 0.9397], ["O", 0.6981, 0.4919, 0.8922], ["O", 0.1099, 0.1448, 0.9679], ["Hf", 0.6264, 0.7971, 0.6609], ["O", 0.9456, 0.6996, 0.8496], ["O", 0.4365, 0.653, 0.7833], ["O", 0.333, 0.3345, 0.6314], ["O", 0.6817, 0.8852, 0.77], ["O", 0.113, 0.9825, 0.5116], ["O", 0.3407, 0.8341, 0.8795], ["Y", 0.5385, 0.5295, 0.9245], ["Hf", 0.506, 0.8177, 0.7615], ["O", 0.9394, 0.9601, 0.8636], ["Y", 0.3103, 0.0164, 0.8836], ["O", 0.0697, 0.5275, 0.7888], ["O", 0.3236, 0.0404, 0.8168], ["O", 0.4999, 0.989, 0.7419], ["O", 0.6762, 0.2457, 0.8907], ["O", 0.0502, 0.27, 0.8152], ["Hf", 0.4413, 0.6442, 0.5394], ["O", 0.2058, 0.645, 0.8854], ["O", 0.3352, 0.921, 0.4764], ["O", 0.2191, 0.4636, 0.6862], ["O", 0.1411, 0.6424, 0.9704], ["O", 0.4198, 0.8003, 0.559], ["O", 0.9478, 0.3267, 0.5513], ["Y", 0.2677, 0.2792, 0.704], ["O", 0.4814, 0.831, 0.8232], ["O", 0.773, 0.617, 0.5082], ["O", 0.6321, 0.1183, 0.9722], ["O", 0.2832, 0.6806, 0.6589], ["O", 0.5131, 0.3545, 0.9493], ["O", 0.0148, 0.5499, 0.5114], ["Hf", 0.1615, 0.2519, 0.9148], ["O", 0.287, 0.5306, 0.8248], ["O", 0.8683, 0.132, 0.7938], ["O", 0.9849, 0.7909, 0.9419], ["O", 0.6742, 0.8416, 0.5221], ["Hf", 0.2171, 0.977, 0.7748], ["O", 0.1197, 0.3337, 0.7449], ["O", 0.8408, 0.5446, 0.5818], ["O", 0.1454, 0.1791, 0.5854], ["O", 0.5188, 0.6211, 0.4875], ["Y", 0.4595, 0.4623, 0.8023], ["O", 0.9094, 0.5097, 0.892], ["Y", 0.0132, 0.97, 0.9263], ["O", 0.7334, 0.3591, 0.668], ["O", 0.4708, 0.0415, 0.518], ["O", 0.5652, 0.608, 0.5742], ["Hf", 0.7723, 0.4487, 0.7691], ["O", 0.4491, 0.228, 0.7093], ["O", 0.1969, 0.358, 0.8645], ["Hf", 0.5275, 0.8268, 0.8828], ["Hf", 0.1119, 0.288, 0.5434], ["Hf", 0.2822, 0.041, 0.5181], ["Hf", 0.8965, 0.727, 0.7123], ["O", 0.0089, 0.9766, 0.6378], ["Hf", 0.1562, 0.5993, 0.545], ["Y", 0.0329, 0.6392, 0.9078], ["O", 0.8478, 0.5679, 0.7281], ["O", 0.4534, 0.6481, 0.8742], ["Y", 0.2982, 0.7467, 0.9356], ["O", 0.2646, 0.6507, 0.5045], ["O", 0.1883, 0.7881, 0.807], ["Y", 0.5642, 0.3654, 0.6939], ["O", 0.8649, 0.1256, 0.5124], ["O", 0.2533, 0.1251, 0.6599], ["O", 0.7111, 0.0326, 0.8444], ["O", 0.4581, 0.8494, 0.637], ["O", 0.817, 0.3642, 0.9644], ["O", 0.8771, 0.3243, 0.7392], ["Hf", 0.1183, 0.0305, 0.6777], ["O", 0.6821, 0.8686, 0.6052], ["O", 0.563, 0.743, 0.7129], ["Y", 0.7092, 0.0711, 0.9096], ["O", 0.182, 0.1995, 0.4957], ["O", 0.6449, 0.152, 0.7648], ["O", 0.3306, 0.8432, 0.7411], ["O", 0.6332, 0.5993, 0.9777], ["O", 0.6866, 0.0871, 0.5625], ["O", 0.9199, 0.7871, 0.7723], ["O", 0.7936, 0.8452, 0.687], ["O", 0.7804, 0.3535, 0.8202], ["O", 0.0769, 0.0601, 0.789], ["Y", 0.4893, 0.2569, 0.8917], ["Hf", 0.7104, 0.1957, 0.8217], ["Y", 0.4456, 0.1542, 0.7741], ["O", 0.029, 0.1638, 0.6998], ["Hf", 0.3083, 0.7905, 0.6082], ["O", 0.1163, 0.9143, 0.7226], ["O", 0.7558, 0.5827, 0.8063], ["O", 0.8518, 0.1774, 0.6189], ["Hf", 0.3275, 0.5081, 0.6425], ["O", 0.5187, 0.9916, 0.8961], ["O", 0.9978, 0.3057, 0.9263], ["O", 0.3243, 0.1823, 0.9128]]}, "structure_after_r2scan": {"lattice_angstrom": [[11.81, 0.0, 0.0], [0.0, 11.81, 0.0], [0.0, 0.0, 32.612]], "sites_fractional": [["In", 0.9987, 0.9816, 0.4602], ["In", 0.28, 0.2763, 0.452], ["In", 0.9826, 0.4956, 0.4475], ["In", 0.2709, 0.7627, 0.4532], ["In", 0.5002, 0.001, 0.4559], ["In", 0.7656, 0.234, 0.4547], ["In", 0.4959, 0.4882, 0.4481], ["In", 0.7392, 0.7465, 0.467], ["P", 0.1311, 0.3814, 0.4094], ["P", 0.3765, 0.1259, 0.4078], ["P", 0.1227, 0.8674, 0.4097], ["P", 0.3727, 0.6237, 0.4054], ["P", 0.6365, 0.3708, 0.4083], ["P", 0.8905, 0.1146, 0.4091], ["P", 0.6233, 0.8674, 0.4132], ["P", 0.8652, 0.6377, 0.4094], ["In", 0.0028, 0.2496, 0.3636], ["In", 0.2471, 0.9986, 0.3644], ["In", 0.9978, 0.7492, 0.3628], ["In", 0.2492, 0.5031, 0.3606], ["In", 0.5039, 0.2523, 0.3635], ["In", 0.7496, 0.9964, 0.3656], ["In", 0.5017, 0.7508, 0.363], ["In", 0.7512, 0.5027, 0.3633], ["P", 0.125, 0.125, 0.3169], ["P", 0.375, 0.375, 0.3169], ["P", 0.125, 0.625, 0.3169], ["P", 0.375, 0.875, 0.3169], ["P", 0.625, 0.125, 0.3169], ["P", 0.875, 0.375, 0.3169], ["P", 0.625, 0.625, 0.3169], ["P", 0.875, 0.875, 0.3169], ["In", 0.0, 0.0, 0.2716], ["In", 0.25, 0.25, 0.2716], ["In", 0.0, 0.5, 0.2716], ["In", 0.25, 0.75, 0.2716], ["In", 0.5, 0.0, 0.2716], ["In", 0.75, 0.25, 0.2716], ["In", 0.5, 0.5, 0.2716], ["In", 0.75, 0.75, 0.2716], ["P", 0.125, 0.375, 0.2263], ["P", 0.375, 0.125, 0.2263], ["P", 0.125, 0.875, 0.2263], ["P", 0.375, 0.625, 0.2263], ["P", 0.625, 0.375, 0.2263], ["P", 0.875, 0.125, 0.2263], ["P", 0.625, 0.875, 0.2263], ["P", 0.875, 0.625, 0.2263], ["In", 0.0, 0.25, 0.1811], ["In", 0.25, 0.0, 0.1811], ["In", 0.0, 0.75, 0.1811], ["In", 0.25, 0.5, 0.1811], ["In", 0.5, 0.25, 0.1811], ["In", 0.75, 0.0, 0.1811], ["In", 0.5, 0.75, 0.1811], ["In", 0.75, 0.5, 0.1811], ["P", 0.125, 0.125, 0.1358], ["P", 0.375, 0.375, 0.1358], ["P", 0.125, 0.625, 0.1358], ["P", 0.375, 0.875, 0.1358], ["P", 0.625, 0.125, 0.1358], ["P", 0.875, 0.375, 0.1358], ["P", 0.625, 0.625, 0.1358], ["P", 0.875, 0.875, 0.1358], ["In", 0.9998, 0.0014, 0.0907], ["In", 0.2479, 0.2506, 0.0874], ["In", 0.0036, 0.4961, 0.0896], ["In", 0.2532, 0.7488, 0.0895], ["In", 0.4961, 0.0003, 0.0883], ["In", 0.7517, 0.2496, 0.0929], ["In", 0.4943, 0.5035, 0.0907], ["In", 0.7544, 0.7463, 0.0903], ["P", 0.1162, 0.3708, 0.0397], ["P", 0.3745, 0.127, 0.0386], ["P", 0.1266, 0.8808, 0.0442], ["P", 0.3719, 0.6219, 0.0413], ["P", 0.6213, 0.3691, 0.0503], ["P", 0.8816, 0.1375, 0.0459], ["P", 0.6308, 0.8722, 0.0441], ["P", 0.8767, 0.6183, 0.0424], ["In", 0.9744, 0.2608, 0.9895], ["In", 0.2247, 0.0247, 0.9949], ["In", 0.0198, 0.7355, 0.0025], ["In", 0.2386, 0.4941, 0.9922], ["In", 0.5294, 0.2395, 0.9983], ["In", 0.7469, 0.0194, 0.0059], ["In", 0.5348, 0.7214, 0.0015], ["In", 0.7447, 0.4819, 0.003], ["Hf", 0.8387, 0.4672, 0.5269], ["Hf", 0.8531, 0.2449, 0.675], ["Y", 0.8058, 0.9789, 0.6377], ["Hf", 0.0367, 0.6809, 0.7977], ["O", 0.6906, 0.6522, 0.6407], ["Y", 0.524, 0.2214, 0.5205], ["O", 0.8819, 0.9312, 0.5718], ["Y", 0.8129, 0.5135, 0.6484], ["Hf", 0.3004, 0.1677, 0.6038], ["Hf", 0.7765, 0.9614, 0.5278], ["Y", 0.7935, 0.8631, 0.8243], ["O", 0.6882, 0.7496, 0.8704], ["O", 0.2643, 0.9736, 0.5742], ["O", 0.2145, 0.9187, 0.9428], ["O", 0.4304, 0.4119, 0.8725], ["O", 0.8592, 0.8863, 0.48], ["O", 0.2553, 0.069, 0.7346], ["O", 0.5935, 0.4136, 0.7555], ["Hf", 0.9803, 0.1989, 0.7597], ["Y", 0.0701, 0.9311, 0.5776], ["O", 0.1395, 0.7503, 0.5782], ["O", 0.7044, 0.3276, 0.5366], ["O", 0.4501, 0.4756, 0.6703], ["Y", 0.0333, 0.4777, 0.7122], ["O", 0.6074, 0.9719, 0.676], ["O", 0.6179, 0.144, 0.4719], ["Y", 0.518, 0.9481, 0.5776], ["Hf", 0.2791, 0.4752, 0.8895], ["O", 0.5212, 0.2246, 0.827], ["O", 0.7941, 0.0898, 0.6984], ["Hf", 0.8203, 0.3393, 0.9025], ["Hf", 0.3297, 0.6925, 0.831], ["Y", 0.4111, 0.0083, 0.6794], ["O", 0.3021, 0.5945, 0.5857], ["Hf", 0.7762, 0.5959, 0.8626], ["O", 0.0738, 0.6691, 0.7321], ["O", 0.3418, 0.1936, 0.545], ["Y", 0.7006, 0.6821, 0.5714], ["O", 0.8364, 0.9969, 0.9511], ["Hf", 0.6708, 0.0059, 0.7323], ["O", 0.1671, 0.4279, 0.5571], ["O", 0.8604, 0.1851, 0.8744], ["O", 0.3203, 0.325, 0.7775], ["Hf", 0.2032, 0.7614, 0.7052], ["O", 0.2189, 0.8771, 0.6567], ["O", 0.4772, 0.758, 0.9425], ["Hf", 0.9758, 0.0995, 0.8422], ["Hf", 0.8012, 0.2066, 0.5596], ["O", 0.1108, 0.0866, 0.8828], ["O", 0.4445, 0.0842, 0.6178], ["O", 0.4223, 0.3493, 0.481], ["O", 0.9506, 0.6323, 0.6672], ["O", 0.9478, 0.3818, 0.6634], ["O", 0.8603, 0.383, 0.471], ["O", 0.3477, 0.5509, 0.9429], ["Hf", 0.1626, 0.3768, 0.8027], ["O", 0.2078, 0.3874, 0.9398], ["O", 0.6886, 0.4757, 0.8921], ["O", 0.1025, 0.1306, 0.9675], ["Hf", 0.6148, 0.7906, 0.6615], ["O", 0.9352, 0.6845, 0.8505], ["O", 0.4245, 0.6381, 0.783], ["O", 0.3122, 0.318, 0.6309], ["O", 0.6727, 0.8718, 0.771], ["O", 0.1039, 0.9778, 0.5125], ["O", 0.3307, 0.8176, 0.8796], ["Y", 0.5294, 0.5199, 0.9246], ["Hf", 0.4949, 0.8047, 0.7618], ["O", 0.9307, 0.946, 0.8642], ["Y", 0.304, 0.001, 0.8844], ["O", 0.0565, 0.5115, 0.7901], ["O", 0.3108, 0.0258, 0.8167], ["O", 0.4893, 0.9757, 0.7432], ["O", 0.6664, 0.2274, 0.8912], ["O", 0.0398, 0.2553, 0.815], ["Hf", 0.4249, 0.6382, 0.5386], ["O", 0.1945, 0.6308, 0.8852], ["O", 0.3254, 0.9193, 0.4753], ["O", 0.2023, 0.4483, 0.6858], ["O", 0.1355, 0.6314, 0.9704], ["O", 0.4078, 0.7921, 0.5602], ["O", 0.9371, 0.3154, 0.5497], ["Y", 0.2512, 0.264, 0.7033], ["O", 0.4691, 0.8164, 0.8231], ["O", 0.7623, 0.6087, 0.508], ["O", 0.6248, 0.1099, 0.9727], ["O", 0.2739, 0.6651, 0.6599], ["O", 0.5061, 0.3464, 0.9496], ["O", 0.0032, 0.5445, 0.5128], ["Hf", 0.1541, 0.2368, 0.9153], ["O", 0.2751, 0.5163, 0.8246], ["O", 0.8559, 0.1182, 0.7939], ["O", 0.9821, 0.781, 0.9416], ["O", 0.6665, 0.8316, 0.5224], ["Hf", 0.2031, 0.9583, 0.7762], ["O", 0.1085, 0.3204, 0.7451], ["O", 0.8215, 0.5309, 0.5829], ["O", 0.13, 0.1647, 0.5827], ["O", 0.5054, 0.6247, 0.4864], ["Y", 0.4473, 0.4511, 0.8025], ["O", 0.9006, 0.4941, 0.8918], ["Y", 0.005, 0.9604, 0.927], ["O", 0.7178, 0.3468, 0.6695], ["O", 0.4604, 0.0371, 0.5181], ["O", 0.5482, 0.5911, 0.5717], ["Hf", 0.7559, 0.4355, 0.7687], ["O", 0.4329, 0.2046, 0.7086], ["O", 0.1888, 0.3409, 0.8645], ["Hf", 0.5175, 0.8085, 0.8825], ["Hf", 0.102, 0.2807, 0.5427], ["Hf", 0.2716, 0.0378, 0.5174], ["Hf", 0.8851, 0.7147, 0.7137], ["O", 0.9986, 0.9687, 0.6407], ["Hf", 0.1457, 0.5952, 0.5463], ["Y", 0.0232, 0.6249, 0.9091], ["O", 0.8302, 0.5559, 0.7273], ["O", 0.4455, 0.6322, 0.8724], ["Y", 0.2867, 0.7338, 0.9366], ["O", 0.2513, 0.644, 0.5042], ["O", 0.1761, 0.7759, 0.8069], ["Y", 0.5485, 0.3451, 0.695], ["O", 0.8488, 0.1177, 0.5104], ["O", 0.2384, 0.1099, 0.659], ["O", 0.7023, 0.0166, 0.8454], ["O", 0.4472, 0.8422, 0.638], ["O", 0.811, 0.3553, 0.9649], ["O", 0.8673, 0.3162, 0.7393], ["Hf", 0.109, 0.0157, 0.6815], ["O", 0.6714, 0.8617, 0.6052], ["O", 0.5534, 0.7322, 0.7131], ["Y", 0.6949, 0.0526, 0.9108], ["O", 0.1715, 0.1949, 0.4941], ["O", 0.6317, 0.1415, 0.7657], ["O", 0.3194, 0.8263, 0.7418], ["O", 0.6308, 0.5919, 0.9757], ["O", 0.6734, 0.08, 0.5605], ["O", 0.9094, 0.7709, 0.7737], ["O", 0.7837, 0.8322, 0.6871], ["O", 0.7643, 0.3399, 0.8189], ["O", 0.0648, 0.0461, 0.7885], ["Y", 0.48, 0.2455, 0.8933], ["Hf", 0.6994, 0.1811, 0.8236], ["Y", 0.4319, 0.1399, 0.7761], ["O", 0.0189, 0.1521, 0.7006], ["Hf", 0.2984, 0.7762, 0.611], ["O", 0.1013, 0.8933, 0.7244], ["O", 0.7442, 0.5688, 0.8064], ["O", 0.8357, 0.1689, 0.6193], ["Hf", 0.3107, 0.4911, 0.6424], ["O", 0.5095, 0.9731, 0.8968], ["O", 0.9887, 0.289, 0.9261], ["O", 0.3166, 0.167, 0.9139]]}, "definitions": "The barrier for holes is the channel's valence edge less the insulator's, and that for electrons is the insulator's conduction edge less the channel's. By our own rule, the glass's valence edge passes over one filled level for every 20 anions, which in oxides usually puts it 0.2 to 0.7 eV under the highest, and with nitrogen can put it further. Its conduction edge passes over up to as many empty levels that are spread over fewer than ten atoms.", "run_times": ["r²SCAN and HSE06 on the channel's crystal in our DFT code (8 atoms): 28 s on 16 vCPUs (AMD EPYC).", "melt, quench and vibrations of the glass with PET-MAD, 6 runs (98 atoms): 840 to 2,574 s each on 4 vCPUs (AMD EPYC, Intel Xeon).", "r²SCAN relaxation of the glass in our DFT code, 6 runs (98 atoms): 110 to 1,325 s each on 16 vCPUs (AMD EPYC, Intel Xeon).", "levels of the glass in our DFT code, once with HSE06 and twice with dielectric-dependent PBE0, 6 runs (98 atoms): 412 to 1,794 s each on 16 vCPUs (AMD EPYC, Intel Xeon).", "melt and quench of the insulator on the channel with PET-MAD, 10 runs (240 atoms): 470 to 1,555 s each on 16 vCPUs (AMD EPYC, Intel Xeon).", "r²SCAN relaxation of the stack in our DFT code, 10 runs (240 atoms): 395 to 1,378 s each on 16 vCPUs (AMD EPYC, Intel Xeon)."]}